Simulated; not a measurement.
{"formula": "Ca4PrO(BO3)3", "space_group": "Cm", "property": "lattice thermal conductivity", "of": {"temperature_K": 300}, "method": {"name": "harmonic phonons by finite displacements in r²SCAN", "program": "Our DFT code for the forces and phonopy 4.13 for the interpolation, with our own scripts for the force constants and sums", "known_error": "In our tests of r²SCAN, 11 of 136 crystals with a measured structure had an imaginary mode, and in 7 crystals whose lowest mode was at 20i to 73i cm⁻¹, VASP's lay within 9 cm⁻¹ of it."}, "notes": ["Our tests of these vibrations against measurement had no crystal with a partly filled 4f shell in the core.", "The remaining notes are on the crystal's structure and ground state.", "Pr is calculated as trivalent, with its 4f electrons held in the core, so their moment and levels are left out. Its PAW file is pslibrary's, regenerated with an added f projector that was set by agreement with VASP.", "Pr's filled 4f level can really lie above the anions' bands, and narrow the gap greatly.", "The gap in r²SCAN is usually too narrow, unless a real 4f level lies inside it."], "values": {"conductivity_W_per_m_K": null}, "structure": {"cell": {"a": 8.139, "b": 16.001, "c": 3.617, "beta": 101.4}, "sites": [["Ca", "4b", 0, 0.1139, 0], ["Ca", "4b", 0.1275, 0.3184, 0.336], ["Pr", "2a", 0.3548, 0, 0.6662], ["B", "2a", 0.7399, 0, 0.3753], ["B", "4b", 0.3122, 0.1953, 0.7572], ["O", "2a", 0.1744, 0, 0.0841], ["O", "2a", 0.5671, 0, 0.277], ["O", "4b", 0.1587, 0.8308, 0.5583], ["O", "4b", 0.325, 0.4251, 0.4242], ["O", "4b", 0.3237, 0.27, 0.9473], ["O", "4b", 0.4537, 0.1467, 0.7606]], "relaxed_in": "r²SCAN", "starting_structure": "a measured one from the Crystallography Open Database"}, "ground_state": {"method": "r²SCAN", "program": "our DFT code", "energy_above_hull_meV_per_atom": 0, "magnetic_order_without_4f_moments": "none"}, "notes_on_the_results": {"notes": ["No conductivity was calculated, since the Boltzmann equation needs every phonon to be real.", "There are imaginary modes at 1 of the 6 wavevectors that were calculated. The lowest calculated mode is 22i cm⁻¹ at Γ. It has 52% of its kinetic energy on O, 24% on Ca and 24% on Pr. O moves furthest. So the crystal would probably distort at 0 K, unless zero-point motion prevents it. Heat can make such a structure stable, which harmonic phonons can't show. The interpolation between the waves goes down to 39i cm⁻¹, which may be its own error."]}, "run_times": {"this_property": ["Our DFT code, r²SCAN single point, 59 runs (18 atoms, 48 k-points): 18 to 27 s each on 4 vCPUs (AMD EPYC), summing to 20 min.", "Our DFT code, r²SCAN single point, 195 runs (36 atoms, 24 k-points): 10 to 19 s each on 16 vCPUs, summing to 45 min.", "Our DFT code, r²SCAN DFPT permittivity and Born charges with their ground state (18 atoms, 48 k-points): 89 s on 16 vCPUs (AMD EPYC).", "phonopy, phonon spectrum and thermal properties from given force constants (18 atoms): 7 s on 4 vCPUs (AMD EPYC).", "phonopy, phonon density of states from given force constants (18 atoms): 4 s on 4 vCPUs (AMD EPYC).", "Together these used 14 vCPU-hours."]}}